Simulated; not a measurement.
{"formula": "CaAl2Se2S2", "space_group": "Cccm", "property": "band gap", "method": {"name": "HSE06, without phonons or spin–orbit coupling, but for the values that name the coupling", "program": "dft"}, "notes": ["HSE06's band edges were sought on its k-mesh, at points where the ground state's bands lie at or near their edges, and where its own levels pointed to a narrower gap. So a place that symmetry doesn't fix is usually taken from those bands, and is only rough.", "Coordinates of k are in the reciprocal axes of the conventional cell."], "values": {"band_gap_eV": 4.31, "gap_type": "indirect", "valence_top_at": "near k = (0, 0.46, 0)", "conduction_bottom_at": "Γ", "least_direct_gap_eV": 4.44, "least_direct_gap_at": "Γ", "band_gap_with_spin_orbit_eV": 4.3}, "structure": {"cell": {"a": 6.097, "b": 10.327, "c": 10.559}, "sites": [["Ca", "4a", 0, 0, 0.25], ["Al", "8l", 0.0075, 0.2639, 0], ["Se", "8k", 0.25, 0.25, 0.3289], ["S", "8l", 0.227, 0.0849, 0]], "relaxed_in": "r²SCAN", "starting_structure": "a calculated one, made by putting other elements into a structure from the Materials Project or the Crystallography Open Database and relaxing it with the learned potential PET-OMat"}, "ground_state": {"method": "r²SCAN", "program": "dft", "energy_above_hull_meV_per_atom": 15, "band_gap_eV": 3.77, "magnetic_order": "none"}, "notes_on_the_results": {"notes": ["At their nearest, the two edges' k-points lie 0.28 Å⁻¹ apart.", "The gap with spin–orbit coupling is HSE06's, less the 0.01 eV that the coupling takes from the gap in r²SCAN on this structure."], "on_the_method": {"known_error": "In our tests on crystals other than halides to which it gave 4 to 6 eV, HSE06 missed 14 measured band gaps by 0.4 eV on average, nearly always too narrow, and 28 edges of absorption by as much, either way."}}, "run_times": {"this_property": ["HSE06 single point with band energies (14 atoms, 18 k-points, bands at 9 k-points): 18 s on 16 vCPUs (AMD EPYC).", "r²SCAN+SOC single point with band energies (14 atoms, 32 k-points, with a search for the band edges over many further k-points): 17 s on 16 vCPUs (AMD EPYC).", "Together these used 9.3 vCPU-minutes.", "Of these, the runs added for a study of the band edges with spin–orbit coupling (methods run: r²SCAN+SOC) used 4.5 vCPU-minutes.", "A calculation may also rest on runs that weren't added for it."]}}